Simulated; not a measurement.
{"formula": "Be3Mn4Ge3O12Se", "space_group": "P-43n", "property": "dielectric response", "method": {"name": "r²SCAN+U (U = 1.7 eV on Mn) finite displacements for the vibrations and the Born charges, by forces and Berry phases, and HSE06 perturbation theory for the electronic permittivity, at 0 K, in its magnetic order and averaged over that order's domains", "program": "dft", "known_error": "In our tests of this method on magnetic insulators in which HSE06 gave a value, most of them with a U, the electronic permittivity was typically 5% from the measured one (12 crystals, whose mean errors reached 10%), and the static one typically 7% (15, many measured at room temperature, whose mean errors reached 21%)."}, "notes": ["The indices and the reflectance, at normal incidence, hold well below the gap and above the vibrations, and the polarisability is by Clausius and Mossotti's relation.", "Tensors have x along a and y in the plane of a and b, and a Born tensor is that of the atom at its site's listed position, with a row for each direction of the field.", "The listed frequencies are harmonic, at Γ and transverse, with each degenerate set given once. Stability away from Γ wasn't calculated.", "The static permittivity is for a cell that keeps its shape, so it leaves out any part from a piezoelectric strain.", "The remaining notes are on the crystal's structure and ground state.", "In our tests on oxides, the gap in r²SCAN with a U missed measured ones by 0.5 eV on average, and was about as often too wide as too narrow.", "r²SCAN+U can choose the wrong magnetic order, or give one to a crystal that really has none."], "caution": "Some of these results are doubtful; see the notes after them.", "values": {"static_permittivity": 6.97, "electronic_permittivity": 3.19, "ionic_permittivity": 3.78, "refractive_index": 1.78, "principal_refractive_indices": [1.785, 1.785, 1.785], "birefringence": 0.0, "reflectance_below_the_gap": 0.079, "electronic_polarisability_Å3_per_formula_unit": 31.1, "static_permittivity_tensor": [[6.97, 0, 0], [0, 6.97, 0], [0, 0, 6.97]], "electronic_permittivity_tensor": [[3.19, 0, 0], [0, 3.19, 0], [0, 0, 3.19]], "born_charges_e": [{"site": "Be", "mean": 1.97, "tensor": [[2.03, 0, 0], [0, 1.95, 0.12], [0, -0.12, 1.95]]}, {"site": "Mn", "mean": 2.14, "tensor": [[2.14, 0.01, 0.17], [0.17, 2.14, 0.01], [0.01, 0.17, 2.14]]}, {"site": "Ge", "mean": 3.21, "tensor": [[3.15, 0, 0], [0, 3.24, 0.22], [0, -0.22, 3.24]]}, {"site": "O", "mean": -1.89, "tensor": [[-2.15, 0.16, 0.02], [0.02, -1.81, -0.55], [0.02, -0.54, -1.71]]}, {"site": "Se", "mean": -1.43}], "infrared_active_frequencies_cm-1": [101, 111, 144, 147, 199, 225, 246, 296, 302, 446, 474, 519, 656, 714, 733, 766, 770, 778], "permittivity_that_each_adds": [0.24, 0.16, 0.22, 0.44, 0.1, 0.55, 0.07, 0.24, 0.01, 0.7, 0.02, 0.01, 0.03, 0.43, 0.0, 0.55, 0.01, 0.01], "other_optical_frequencies_cm-1": [72, 97, 125, 130, 159, 178, 179, 189, 199, 205, 211, 216, 234, 267, 272, 280, 286, 337, 337, 430, 457, 519, 552, 563, 578, 581, 633, 691, 708, 730, 750, 776, 810, 816, 830, 862, 879], "highest_polar_longitudinal_frequency_cm-1": 873}, "structure": {"cell": {"a": 8.516}, "sites": [["Be", "6c", 0.25, 0.5, 0], ["Mn", "8e", 0.1738, 0.1738, 0.1738], ["Ge", "6d", 0.25, 0, 0.5], ["O", "24i", 0.0882, 0.3533, 0.6361], ["Se", "2a", 0, 0, 0]], "relaxed_in": "r²SCAN+U (U = 1.7 eV on Mn)", "starting_structure": "a calculated one from the Materials Project"}, "ground_state": {"method": "r²SCAN+U", "program": "dft", "energy_above_hull_meV_per_atom": 0, "magnetic_order": "antiferromagnetic"}, "notes_on_the_results": {"notes": ["Those differ slightly, which adds to the error of any difference between the runs, and can by itself fail a check.", "Perturbation theory here doesn't take r²SCAN with spin, so the electronic permittivity is HSE06's, on the same structure. The field's k-mesh was a little too coarse. So HSE06's response is corrected by half of the change that PBEsol+U shows from that mesh to a converged one, since HSE06's electronic permittivity changed by about that share in our tests. Uncorrected, the mean electronic permittivity is 3.15.", "Of the 3.78 that the ions add to the mean permittivity, 0.70 comes from the vibration at 446 cm⁻¹ (kinetic energy 69% O, 16% Be and 10% Ge), 0.55 from that at 766 cm⁻¹ (78% O and 13% Be) and 0.55 from that at 225 cm⁻¹ (41% O, 36% Mn, 12% Se and 10% Ge). The lowest vibration that adds 0.1 or more is at 101 cm⁻¹ (37% Mn, 31% Se, 16% Ge and 15% O), and adds 0.24. The polar vibrations' mean frequency, weighted by what each adds and taken over inverse squares, is 205 cm⁻¹.", "The lowest optical vibration's kinetic energy is 45% Mn and 43% Se, and the highest one's 61% O and 37% Be.", "For comparison, the crystal was relaxed again and calculated wholly in PBEsol, with a U of 3.9 eV on Mn. Its volume there is 0.1% larger. Its gap on the k-mesh is then 2.69 eV. That gives a mean electronic permittivity of 3.53 and a static one of 7.34, with the lowest vibration at 71 cm⁻¹. That relaxation, and any run in PBEsol with phonons or Berry phases, count in this record's times, but not in its values."]}, "run_times": {"this_property": ["r²SCAN+U finite-difference Γ-point phonons with their ground state (46 atoms, 3×3×3 k-mesh, spin-polarised): 64 min on 16 vCPUs (Intel Xeon).", "r²SCAN+U single point with Berry-phase polarisation, 37 runs (46 atoms, 3×3×3 k-mesh, spin-polarised): 25 s to 1.8 min each on 16 vCPUs, summing to 34 min.", "HSE06 single point (46 atoms, 4 k-points, spin-polarised): 50 s on 16 vCPUs (Intel Xeon).", "HSE06 DFPT permittivity and Born charges with their ground state (46 atoms, 4 k-points, spin-polarised): 27 min on 32 vCPUs (Intel Xeon).", "PBEsol+U single point, 3 runs (46 atoms, spin-polarised): from 21 s (3×3×3 k-mesh) to 36 s (54 k-points) on 16 vCPUs (Intel Xeon), summing to 91 s.", "PBEsol+U single point with band energies, 4 runs (46 atoms, 54 k-points, spin-polarised): from 52 s to 1.8 min (both of those: bands at 37 k-points) on 16 vCPUs, summing to 5.3 min.", "PBEsol+U DFPT permittivity and Born charges with their ground state (46 atoms, 4 k-points, spin-polarised): 2.4 min on 16 vCPUs (Intel Xeon).", "PBEsol+U DFPT permittivity and Born charges with their ground state (46 atoms, 32 k-points, further k-points of its own for the field's response, spin-polarised): 1.7 min on 16 vCPUs (AMD EPYC).", "PBEsol+U relaxation (46 atoms, 3×3×3 k-mesh, spin-polarised, 5 steps): 27 s on 16 vCPUs (AMD EPYC).", "PBEsol+U DFPT Γ-point phonons, permittivity and Born charges with their ground state (46 atoms, 36 k-points, further k-points of its own for the field's response, spin-polarised): 24 min on 16 vCPUs (Intel Xeon).", "Together these used 50 vCPU-hours."]}}